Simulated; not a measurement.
{"formula": "RhCuAg", "space_group": "P4/nmm", "property": "orbital make-up of the electronic states", "method": {"name": "r²SCAN, with Löwdin's projections of the states", "program": "our DFT code", "known_error": "In our tests on 61 crystals, our DFT code and VASP agreed within 0.05 eV on a centre and 1 point on a share nine times in ten, but another choice of orbitals often changes a share by 10 to 60% of itself, and typically moves a centre by 0.1 eV, or by 0.3 for an early metal's d and 0.7 for a metal's p."}, "notes": ["Our DFT code projects the states on free atoms' orbitals, made orthogonal by Löwdin's method, and our own script averages over energy, so counts and shares are approximate.", "A shell's centre is the mean energy of the middle 80% of its filled states, over all its element's atoms, and its marks are the means around their 10% and 90% points. Its count includes its share of the bonds, so a formally empty shell has one too.", "Energies are from the Fermi level, and states are counted down to −12 eV. A shell may have gaps between its marks, so its centre is a mean and needn't be a level. Weight in a distant band can pull a mark far out, and the centre too.", "Densities of states are of both spins, and are converged to about 5%, except beside narrow peaks and in dips. Those at the Fermi level are averaged over about 0.1 eV, so beside a steep edge they take in its tail.", "The rest of the states lies in shells that aren't named, such as most elements' outer s, or in no orbital, as between the atoms. Most metals' empty p shells aren't projected on, so their neighbours' counts and shares take in part of that weight."], "values": {"filled_shells": {"Rh 4d": {"electrons_per_atom": 8.3, "centre_eV": -2.89, "lower_mark_eV": -5.2, "upper_mark_eV": -0.6}, "Cu 3d": {"electrons_per_atom": 9.8, "centre_eV": -2.53, "lower_mark_eV": -4.1, "upper_mark_eV": -1.4}, "Ag 4d": {"electrons_per_atom": 9.9, "centre_eV": -4.97, "lower_mark_eV": -6.3, "upper_mark_eV": -3.2}}, "states_at_the_fermi_level_per_eV_per_atom": 0.6, "mean_states_per_eV_per_atom_in_ranges_from_the_fermi_level": {"−1.5 to 0 eV": 0.84, "−0.3 to 0 eV": 0.61, "0 to 0.3 eV": 0.85, "0 to 1.5 eV": 0.46}, "shares_at_the_fermi_level_percent": {"Rh 4d": 69, "Cu 3d": 10, "Ag 4d": 2, "the rest": 19}, "states_at_the_fermi_level_per_eV_per_atom_of_its_element": {"Rh 4d": 1.26, "Cu 3d": 0.18, "Ag 4d": 0.035}}, "structure": {"origin_choice": 2, "cell": {"a": 2.748, "c": 11.26}, "sites": [["Rh", "2c", 0.25, 0.25, 0.0784], ["Cu", "2c", 0.25, 0.25, 0.7659], ["Ag", "2c", 0.25, 0.25, 0.402]], "relaxed_in": "r²SCAN", "starting_structure": "a calculated one from the Alexandria database"}, "ground_state": {"method": "r²SCAN", "program": "our DFT code", "energy_above_hull_meV_per_atom": 70, "magnetic_order": "none"}, "notes_on_the_results": {"notes": ["Within 1.5 eV of the Fermi level the density of states, per eV and atom and averaged over about 0.1 eV, is highest (1.12) at −1.20 eV. Within 1.5 eV of the Fermi level it is lowest (0.24) at +1.45 eV."]}, "run_times": {"this_property": ["Our DFT code, r²SCAN single point with density of states (6 atoms, 676 k-points, 3,456-point k-mesh for the density of states): 44 s on 4 vCPUs (AMD EPYC)."]}}